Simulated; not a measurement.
{"formula": "Ba2Pd3PtIn4", "space_group": "P-4m2", "property": "Bader charges", "method": {"name": "r²SCAN, with Bader's analysis of the density", "program": "our DFT code", "known_error": "In our tests on over 100 crystals, our DFT code's and VASP's mean charges of an element differed by 0.01 e in the median, and by about 0.3 e at most, in perchlorates, where our DFT code's match a calculation with all the electrons."}, "notes": ["Sites are numbered by element in the order of the structure's list, and are given only where an element's atoms differ by 0.05 e or more.", "A Bader charge is not an oxidation state: in a salt it's usually smaller, and in an alloy it also counts how the atoms share the space.", "Our own script averages the atoms' charges, and gives any maximum of the density on a bond between two like atoms of a non-metal or metalloid to those atoms.", "Electrons between the atoms, as in an electride, count as an atom's unless the density has a maximum there.", "The values leave out spin–orbit coupling."], "structure": {"cell": {"a": 4.837, "c": 10.565}, "sites": [["Ba", "2g", 0, 0.5, 0.2352], ["Pd", "1a", 0, 0, 0], ["Pd", "2g", 0, 0.5, 0.6242], ["Pt", "1b", 0.5, 0.5, 0], ["In", "1c", 0.5, 0.5, 0.5], ["In", "1d", 0, 0, 0.5], ["In", "2g", 0, 0.5, 0.8823]], "relaxed_in": "r²SCAN", "starting_structure": "a calculated one from the Alexandria database"}, "values": {"mean_charges_e": {"Ba": 1.3, "Pd": -0.9, "Pt": -1.14, "In": 0.31}, "charges_of_unlike_sites_e": {"Pd1": -0.71, "Pd2": -0.99, "In1": 0.24, "In2": 0.24, "In3": 0.37}, "mean_basin_volumes_Å3": {"Ba": 26.6, "Pd": 25.6, "Pt": 27.0, "In": 22.5}}, "ground_state": {"method": "r²SCAN", "program": "our DFT code", "energy_above_hull_meV_per_atom": 31, "magnetic_order": "none"}, "run_times": {"this_property": ["Our DFT code, r²SCAN single point with Bader charges (10 atoms, 384 k-points): 52 s on 4 vCPUs (AMD EPYC)."]}}